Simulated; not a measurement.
{"formula": "Ba2BiO4", "space_group": "P1", "property": "point defect", "of": {"defect": "Ba vacancy", "site": ["Ba", "1a", 0, 0, 0]}, "method": {"name": "HSE06 supercell at one k-point, with the atoms held where r²SCAN left them after a search in PBEsol, and corrected for its size", "program": "VASP 6.6.1, with our DFT code for the band gap and the permittivities, and pydefect 0.10.1 for the correction", "known_error": "This sort of defect wasn't checked systematically, but donors' levels deeper than 0.1 eV were 0.3 eV from measured ones on average, and anion vacancies' 0.5 eV."}, "caution": "Some of these results are doubtful; see the notes after them.", "structure": {"cell": {"a": 6.223, "b": 6.202, "c": 14.113, "alpha": 102.58, "beta": 102.72, "gamma": 90.15}, "sites": [["Ba", "1a", 0, 0, 0], ["Ba", "1a", 0.0765, 0.5949, 0.2049], ["Ba", "1a", 0.2571, 0.7192, 0.4988], ["Ba", "1a", 0.3608, 0.33, 0.7046], ["Ba", "1a", 0.4715, 0.4784, 0.9981], ["Ba", "1a", 0.6008, 0.0655, 0.2035], ["Ba", "1a", 0.7262, 0.2461, 0.4979], ["Ba", "1a", 0.8286, 0.8477, 0.7054], ["Bi", "1a", 0.1631, 0.1576, 0.3516], ["Bi", "1a", 0.413, 0.9102, 0.8515], ["Bi", "1a", 0.6667, 0.6575, 0.3515], ["Bi", "1a", 0.916, 0.408, 0.8518], ["O", "1a", 0.0535, 0.4441, 0.023], ["O", "1a", 0.0491, 0.0437, 0.1922], ["O", "1a", 0.1678, 0.1463, 0.8376], ["O", "1a", 0.1688, 0.6629, 0.84], ["O", "1a", 0.2688, 0.275, 0.5112], ["O", "1a", 0.3658, 0.8406, 0.6916], ["O", "1a", 0.3941, 0.3863, 0.3307], ["O", "1a", 0.4061, 0.9184, 0.3534], ["O", "1a", 0.4531, -0.003, 0.0111], ["O", "1a", 0.63, 0.6256, 0.1806], ["O", "1a", 0.6601, 0.1586, 0.8648], ["O", "1a", 0.6593, 0.6765, 0.8617], ["O", "1a", 0.7124, 0.6956, 0.5205], ["O", "1a", 0.7844, 0.2838, 0.683], ["O", "1a", 0.9218, 0.398, 0.3492], ["O", "1a", 0.9362, 0.9281, 0.3752]], "relaxed_in": "r²SCAN", "starting_structure": "a guess, made by putting other elements into another crystal's structure, and relaxing or resizing it with learned potentials"}, "values": {"host_band_gap_eV": 0.66, "stable_charges": null, "transition_levels": [{"charges": "0/-1", "above_valence_band_eV": null, "below_conduction_band_eV": null}, {"charges": "-1/-2", "above_valence_band_eV": null, "below_conduction_band_eV": null}]}, "ground_state": {"method": "r²SCAN", "program": "our DFT code", "energy_above_hull_meV_per_atom": 0, "magnetic_order": "none"}, "notes_on_the_results": {"notes": ["Charges from +2 to −2 were calculated, in a supercell of 112 atoms whose images lie 12.4 Å apart. There, at one mean-value k-point, away from Γ, VASP relaxed 13 defect structures with PBEsol, and then, with r²SCAN, the best at each charge that the defect held. A relaxation stops, often at its first step in the second functional, once it is predicted to gain under 4 meV more in the first or 8 meV in the second, and that gain is counted. One that runs out of steps may have up to 50 meV left. The size correction (after Kumagai and Oba) uses a static permittivity of 20 to 31 by axis. Of three sites it is on the one that is lowest at a charge of 0, by 0.00 and 0.03 eV in PBEsol. Its other charges were started only there, and on another site its levels may differ. Of the eight sites that Ba has, only three were calculated.", "VASP then ran HSE06 on one of the defect's structures and on the perfect cell, with the atoms held. Those are the states that were stable in r²SCAN or might become so, and the hybrid hasn't tested any other charge. The valence-band top is the perfect cell's highest level, moved by r²SCAN's step from its k-point to the true top, and the gap of 0.7 eV is HSE06's by our DFT code. These values leave out spin–orbit coupling, which narrows the ground state's gap by 0.06 eV.", "As the Fermi level rises through the gap, the defect's charge seems to go from 0 to −1, then −2. (0/−1) isn't settled: at a charge of 0, a further hole may well be held like the one before it, but this method can't show by how much. (−1/−2) isn't settled: at a charge of −1, its hole might trap itself in so polar a crystal, and no distortion that would trap it was calculated. It isn't known whether the defect can turn positive.", "Counting from the valence-band top, the study from r²SCAN's energies, in the same gap, has (0/−1) not settled; (−1/−2) not settled. Not all of that study's levels are settled.", "At a charge of −2, its 7 nearest O (at first 2.62 to 3.09 Å away) move by up to 0.7 Å outwards.", "The study in r²SCAN has these doubts, which the hybrid hasn't tested. Two or more of the vacancy's holes can bond the anions around it in many ways, and the search began from few of those. In our tests on cations' vacancies a wider one lowered some states by over 1 eV, and changed the stable charges of 25 of 38, mostly by adding a positive one low in the gap. So at the charges that hold that many holes the energy may be too high, and a stable charge or a level may be missing or wrong.", "The remaining notes are on the crystal's structure and ground state.", "In r²SCAN, a gap as narrow as this crystal's is often half the real one, or less."]}, "run_times": {"this_property": ["Our DFT code, r²SCAN single point (28 atoms, 24 k-points): 12 s on 16 vCPUs (AMD EPYC).", "Our DFT code, HSE06 single point with band energies (28 atoms, 32 k-points, bands at 4 k-points): 8.2 min on 32 vCPUs (AMD EPYC).", "Our DFT code, r²SCAN single point with band energies (28 atoms, 50 k-points, bands at 4 k-points): 29 s on 16 vCPUs (AMD EPYC).", "Our DFT code, r²SCAN DFPT Γ-point phonons, permittivity and Born charges with their ground state (28 atoms, 50 k-points, 147-point k-mesh for the density and further k-points of its own for the field's response): 24 min on 16 vCPUs (AMD EPYC).", "pydefect, finite-size charge corrections, 10 runs: 2 to 4 s each on 4 vCPUs (AMD EPYC), summing to 30 s.", "Its runs, timed or not, include those on the perfect crystal, and the semilocal search for the defect's structures."]}}